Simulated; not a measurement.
{"formula": "C20H44Li2N4", "space_group": "P-1", "property": "point defect", "of": {"defect": "N vacancy", "site_is_one_of": [["N", "2i", 0.1058, 0.5856, 0.2078], ["N", "2i", 0.1878, 0.1803, 0.0639]]}, "method": {"name": "DD-RSH-CAM supercell at one k-point, with the atoms held where r²SCAN+rVV10 left them after a search in PBEsol, and corrected for its size", "program": "VASP 6.6.1, with our DFT code for the band gap and the permittivities, and pydefect 0.10.1 for the correction", "known_error": "Seven anion vacancies' levels were 0.2 eV from measured ones on average."}, "notes": ["Charges from +3 to −1 were calculated, in a supercell of 140 atoms whose images lie 9.5 Å apart. There, at one mean-value k-point, away from Γ, VASP relaxed 16 defect structures with PBEsol, and then, with r²SCAN+rVV10, the best at each charge that the defect held. A relaxation stops, often at its first step in the second functional, once it is predicted to gain under 4 meV more in the first or 8 meV in the second, and that gain is counted. One that runs out of steps may have up to 50 meV left. The size correction (after Kumagai and Oba) uses a static permittivity of 2.8 to 3.0 by axis.", "Only the nearest neighbours are listed, so longer bonds may be left out.", "The remaining notes are on the crystal's structure and ground state.", "The gap in r²SCAN+rVV10 is typically 20 to 30% too narrow, by our tests."], "caution": "Some of these results are doubtful; see the notes after them.", "values": {"host_band_gap_eV": 6.58, "stable_charges": [1, 0, -1], "further_charges_may_be_stable": true, "transition_levels": [{"charges": "+1/0", "above_valence_band_eV": 4.36, "below_conduction_band_eV": 2.22}, {"charges": "0/-1", "above_valence_band_eV": 4.45, "below_conduction_band_eV": 2.13}]}, "structure": {"cell": {"a": 7.674, "b": 8.805, "c": 9.04, "alpha": 108.26, "beta": 111.68, "gamma": 91.66}, "sites": [["Li", "2i", 0.0519, 0.3752, 0.0087], ["C", "2i", 0.0004, 0.4388, 0.6948], ["C", "2i", 0.043, 0.2803, 0.5921], ["C", "2i", 0.0923, 0.0109, 0.9886], ["C", "2i", 0.1399, 0.8369, 0.5296], ["C", "2i", 0.1853, 0.5558, 0.8068], ["C", "2i", 0.2572, 0.2382, 0.2498], ["C", "2i", 0.2627, 0.8544, 0.4348], ["C", "2i", 0.2862, 0.6871, 0.3296], ["C", "2i", 0.3513, 0.191, 0.0186], ["C", "2i", 0.4223, 0.709, 0.2486], ["N", "2i", 0.1058, 0.5856, 0.2078], ["N", "2i", 0.1878, 0.1803, 0.0639], ["H", "2i", 0.0647, 0.9706, 0.8536], ["H", "2i", 0.0854, 0.5089, 0.4011], ["H", "2i", 0.1257, 0.3059, 0.5241], ["H", "2i", 0.1324, 0.2267, 0.6822], ["H", "2i", 0.1105, 0.9549, 0.5938], ["H", "2i", 0.1389, 0.2401, 0.2889], ["H", "2i", 0.1625, 0.6755, 0.8745], ["H", "2i", 0.1884, 0.9346, 0.0448], ["H", "2i", 0.1958, 0.9189, 0.3473], ["H", "2i", 0.2186, 0.7887, 0.6291], ["H", "2i", 0.2614, 0.5736, 0.7309], ["H", "2i", 0.2784, 0.5091, 0.9014], ["H", "2i", 0.3062, 0.1407, 0.8811], ["H", "2i", 0.3332, 0.362, 0.3018], ["H", "2i", 0.3532, 0.1608, 0.3032], ["H", "2i", 0.359, 0.6293, 0.425], ["H", "2i", 0.3651, 0.7728, 0.1592], ["H", "2i", 0.4018, 0.9268, 0.5244], ["H", "2i", 0.4165, 0.3176, 0.0637], ["H", "2i", 0.4494, 0.5925, 0.1792], ["H", "2i", 0.4605, 0.1249, 0.077], ["H", "2i", 0.4412, 0.2201, 0.6548]], "relaxed_in": "r²SCAN+rVV10", "starting_structure": "a measured one from the Crystallography Open Database"}, "ground_state": {"method": "r²SCAN+rVV10", "program": "our DFT code", "energy_above_hull_meV_per_atom": 102, "magnetic_order": "none"}, "notes_on_the_results": {"notes": ["VASP then ran DD-RSH-CAM on three of the defect's structures and on the perfect cell, with the atoms held. Those are the states that were stable in r²SCAN or might become so, and the hybrid hasn't tested any other charge. The valence-band top is the perfect cell's highest level, moved by r²SCAN's step from its k-point to the true top, and the gap of 6.6 eV is DD-RSH-CAM's by our DFT code. DD-RSH-CAM's share of exact exchange falls from 100% at short range to 39% at long range, which is the inverse of the crystal's electronic permittivity, and is half way between at 0.4 Å.", "As the Fermi level rises through the gap, the defect's charge seems to go from +1 to 0, then −1. (+1/0) lies 4.36 eV above the valence-band top and 2.22 eV below the conduction-band bottom. (0/−1) lies 4.45 eV above the valence-band top and 2.13 eV below the conduction-band bottom.", "Counting from the valence-band top, the study from r²SCAN+rVV10's energies, in HSE06's gap of 4.3 eV, has (+1/−1) at 2.65 eV. That puts (+1/−1) 1.69 eV below HSE06's conduction-band bottom.", "At a charge of +1, one H atom nearby moves 1.9 Å, and then has 1 C at 1.10 Å, while 4 other H atoms move 1.1 to 1.7 Å towards the site, and two C have formed a bond of 1.56 Å. At a charge of 0, with one unpaired electron and 55% of the atoms' spin on one Li and two C, one H atom nearby moves 2.4 Å, and then has 1 C at 1.10 Å, while 3 other H atoms move 1.4 to 1.9 Å, and two C have formed a bond of 1.56 Å. At a charge of −1, one H atom nearby moves 1.1 Å, and then has 1 C at 1.11 Å, while 10 other H atoms move 0.5 to 1.1 Å.", "At a charge of −1 at least one starting structure didn't settle, or rearranged the whole cell, and is left out. It didn't settle on every site, so a lower one may have been missed.", "The study in r²SCAN has these doubts, which the hybrid hasn't tested. A separate search, for the crystal's doping limits, found this defect lower, with a formation energy at the valence-band top of 2.81 eV at a charge of −1, though perhaps on another site. So a stable charge or a level may be missing or wrong here.", "The charge 0 is stable by only 0.04 eV, which is within this method's error, so it may not be stable at all.", "The remaining notes are on the crystal's structure and ground state.", "Its volume ends 6% smaller than in the measured structure from which it began. The calculation leaves out thermal and zero-point expansion."]}, "run_times": {"this_property": ["Our DFT code, r²SCAN DFPT permittivity and Born charges with their ground state (70 atoms, 3×3×3 k-mesh, further k-points of its own for the field's response): 38 s on 16 vCPUs (Intel Xeon).", "Our DFT code, RPA@r²SCAN dielectric matrix at one q-point with its ground state (70 atoms, 1 k-point, 2,218 empty bands, 100 eV screening cutoff): 94 s on 16 vCPUs (Intel Xeon).", "Our DFT code, DD-RSH-CAM single point (70 atoms, 12 k-points): 1.8 min on 16 vCPUs (AMD EPYC).", "Our DFT code, DD-RSH-CAM's screened stand-in single point with band energies (70 atoms, 12 k-points, bands at 4 k-points): 4.3 min on 16 vCPUs (Intel Xeon).", "Our DFT code, r²SCAN single point, 2 runs (70 atoms): 7 s (3×3×3 k-mesh) and 21 s (80 k-points) on 16 vCPUs (AMD EPYC).", "Our DFT code, r²SCAN single point with band energies, 3 runs (70 atoms, 3×3×3 k-mesh): from 16 s (bands at 59 k-points) to 35 s (bands at 107 k-points) on 16 vCPUs (AMD EPYC), summing to 73 s.", "Our DFT code, HSE06 single point with band energies (70 atoms, 12 k-points, bands at 3 k-points): 2.4 min on 16 vCPUs (AMD EPYC).", "Our DFT code, r²SCAN single point with band energies (70 atoms, 36 k-points, bands at 4 k-points): 6 s on 16 vCPUs (AMD EPYC).", "Our DFT code, r²SCAN DFPT Γ-point phonons, permittivity and Born charges with their ground state (70 atoms, 3×3×3 k-mesh, further k-points of its own for the field's response): 1.7 min on 16 vCPUs (AMD EPYC).", "pydefect, finite-size charge corrections, 20 runs: 2 to 4 s each on 4 vCPUs, summing to 47 s.", "Its runs, timed or not, include those on the perfect crystal, and the semilocal search for the defect's structures."]}}